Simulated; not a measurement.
{"material": "amorphous Si₀.₇Ti₀.₃O₂ on GaN", "family": "amorphous insulators on GaN and silicon carbide", "design": {"channel": "GaN", "host": "Si", "guest": "Ti", "share": 0.3, "nitrogen": 0}, "what": "one cell of amorphous Si₀.₇Ti₀.₃O₂", "formula": "Ti11O74Si26", "method": "Quenched from the melt with the learned potential PET-MAD, which also gave the vibrations, and relaxed with its cell in r²SCAN (our DFT code). The gap with vibrations is from one snapshot, so its difference from the gap at rest is noisy. A gap is at Γ. It passes over one filled level for every 20 anions, and up to as many empty ones that are spread over fewer than ten atoms. The optical permittivity is from r²SCAN in VASP.", "check_against_measurements": {"summary": "Barriers for holes were compared with 18 photoemission values from three groups, mostly of simple oxides on GaN. A change of insulator within one group's values was 0.63 eV off, against 1.03 eV for predicting no change, but among the metal oxides alone it was hardly better than predicting no change. Barriers for electrons failed the same check (1.6 eV off, no better than no change), and oxynitrides, the interface's own dipole and the other properties are unchecked.", "properties": {"barrier for holes": {"bar": "missed, with an error in a change of 0.63 eV, where 0.5 was allowed and predicting no change gives 1.03", "least_change_taken_as_resolved": "0.65 eV"}}, "failed": {"barrier for electrons": "an error in a change of 1.63 eV, against a bar of 0.50 and 1.60 for predicting no change"}}, "known_limit": "Against 12 measured cases on GaN and SiC, ten of this method's conduction edges were within about 0.8 eV, as often high as low. MgO's was about 3 eV too low, and that of an oxide of Al and Ti 1.5 eV too high. So a change in the barrier for electrons between insulators was no better than predicting none.", "caveats": ["By our own rule, a cell is partly crystallised if its cations' strongest Bragg peak is over half a perfect crystal's. Glassy ones have 0.15 to 0.4 of it, and some lie between.", "The hybrid's gaps of these glasses can miss those of real films by about 2 eV either way. Silica's is 9.9 eV against a measured 8.9 (Afanas'ev and Stesmans, 2000), and MgO's barriers on GaN are 2.3 eV for holes and 0.1 for electrons, against a measured 1.2 and 2.8 (Supardan and colleagues, 2019)."], "quench_ps": 13.8, "partly_crystallised": false, "density_g_cm3": 2.384, "optical_permittivity_zz": 2.661, "gap_ev": {"r2scan": 3.745, "hse06": 4.867, "dielectric_dependent_pbe0": 6.941, "dielectric_dependent_pbe0_with_vibrations": 6.844}, "cations": {"Si": {"anions_around": 4.0, "median_bond_angstrom": 1.624}, "Ti": {"anions_around": 4.727, "median_bond_angstrom": 1.849}}, "largest_force_left_ev_angstrom": 0.031, "structure_from_learned_potential": {"lattice_angstrom": [[11.943, 0.0, 0.0], [0.0, 11.943, 0.0], [0.0, 0.0, 11.943]], "sites_fractional": [["O", 0.5162, 0.7698, 0.1581], ["O", 0.7347, 0.2654, 0.3828], ["O", 0.7347, 0.7664, 0.1428], ["O", 0.2869, 0.4707, 0.2911], ["Si", 0.0582, 0.9118, 0.5066], ["Si", 0.6746, 0.1618, 0.4487], ["Si", 0.8579, 0.7331, 0.1874], ["Si", 0.5216, 0.6241, 0.9002], ["O", 0.6297, 0.5753, 0.1345], ["O", 0.9657, 0.8139, 0.5173], ["O", 0.2575, 0.8328, 0.83], ["Si", 0.4749, 0.9993, 0.7603], ["O", 0.1955, 0.1405, 0.5573], ["O", 0.1046, 0.8694, 0.9785], ["O", 0.9311, 0.2426, 0.4742], ["Ti", 0.912, 0.4616, 0.7491], ["Si", 0.2778, 0.5996, 0.6508], ["O", 0.8619, 0.2116, 0.0733], ["O", 0.285, 0.1242, 0.0899], ["Si", 0.6221, 0.7061, 0.1012], ["O", 0.6305, 0.1847, 0.1823], ["Si", 0.9507, 0.1441, 0.0004], ["O", 0.4733, 0.8642, 0.7594], ["Si", 0.4467, 0.4053, 0.5709], ["O", 0.3529, 0.0357, 0.7097], ["O", 0.3122, 0.8266, 0.0424], ["Si", 0.2132, 0.7936, 0.9541], ["O", 0.4825, 0.5255, 0.9842], ["O", 0.5783, 0.5856, 0.784], ["O", 0.9767, 0.5061, 0.623], ["O", 0.1308, 0.2563, 0.2141], ["O", 0.9438, 0.3075, 0.7748], ["O", 0.905, 0.1166, 0.8745], ["Si", 0.814, 0.4865, 0.2493], ["O", 0.1246, 0.4042, 0.4605], ["O", 0.6475, 0.5725, 0.5689], ["O", 0.1255, 0.1217, 0.7811], ["O", 0.5469, 0.2282, 0.7868], ["O", 0.4913, 0.4215, 0.1899], ["Si", 0.3281, 0.2277, 0.0106], ["Ti", 0.2622, 0.1719, 0.237], ["Ti", 0.2239, 0.2856, 0.5459], ["O", 0.4606, 0.2294, 0.9966], ["O", 0.5523, 0.4082, 0.6558], ["O", 0.4928, 0.0448, 0.8874], ["O", 0.9328, 0.1162, 0.6533], ["O", 0.2728, 0.2413, 0.8877], ["O", 0.6062, 0.7091, 0.9654], ["Ti", 0.1381, 0.2657, 0.8237], ["O", 0.5837, 0.0988, 0.3715], ["Ti", 0.1306, 0.3548, 0.0708], ["Si", 0.1314, 0.5569, 0.8727], ["O", 0.1092, 0.9074, 0.1965], ["O", 0.229, 0.0495, 0.3117], ["O", 0.8235, 0.6563, 0.4963], ["O", 0.9934, 0.0253, 0.467], ["O", 0.1834, 0.619, 0.5564], ["Ti", 0.4078, 0.3757, 0.3057], ["Si", 0.7455, 0.5473, 0.4789], ["O", 0.9804, 0.026, 0.0613], ["Ti", 0.16, 0.3902, 0.3044], ["Si", 0.5478, 0.1695, 0.9116], ["Si", 0.5604, 0.4688, 0.0821], ["O", 0.4245, 0.2103, 0.2597], ["O", 0.8716, 0.5966, 0.1907], ["O", 0.7242, 0.5341, 0.3452], ["Ti", 0.2048, 0.0457, 0.6767], ["O", 0.0961, 0.4554, 0.1721], ["O", 0.7679, 0.3912, 0.1712], ["O", 0.7515, 0.196, 0.7285], ["Si", 0.919, 0.7231, 0.4293], ["Si", 0.6238, 0.172, 0.6897], ["O", 0.126, 0.9277, 0.6224], ["O", 0.5823, 0.0413, 0.6875], ["Si", 0.6367, 0.5094, 0.6901], ["O", 0.314, 0.853, 0.2706], ["O", 0.7607, 0.4781, 0.7403], ["O", 0.6701, 0.1686, 0.9636], ["Si", 0.8813, 0.1827, 0.7601], ["Si", 0.3713, 0.7792, 0.7778], ["O", 0.3696, 0.2938, 0.5838], ["Si", 0.908, 0.1147, 0.5203], ["Si", 0.1979, 0.9177, 0.2966], ["Si", 0.0312, 0.9031, 0.0864], ["O", 0.6316, 0.3771, 0.0161], ["O", 0.2131, 0.5618, 0.7638], ["O", 0.997, 0.5528, 0.8394], ["O", 0.0588, 0.2323, 0.983], ["Si", 0.8444, 0.3348, 0.4237], ["O", 0.4069, 0.6863, 0.8685], ["O", 0.1451, 0.8727, 0.411], ["Ti", 0.716, 0.264, 0.0849], ["O", 0.8003, 0.4261, 0.5161], ["O", 0.6134, 0.2112, 0.5601], ["O", 0.1421, 0.4313, 0.929], ["O", 0.7789, 0.0823, 0.4897], ["Si", 0.5313, 0.1214, 0.2461], ["O", 0.9427, 0.8018, 0.1073], ["O", 0.0142, 0.6285, 0.4008], ["O", 0.1654, 0.3263, 0.6852], ["O", 0.1686, 0.6625, 0.9506], ["Ti", 0.4083, 0.8735, 0.1546], ["O", 0.4806, 0.0082, 0.1897], ["O", 0.3643, 0.5075, 0.6058], ["Ti", 0.0684, 0.5395, 0.5093], ["O", 0.4767, 0.411, 0.4374], ["O", 0.3422, 0.7174, 0.6619], ["O", 0.9058, 0.4135, 0.33], ["O", 0.2677, 0.2818, 0.3693], ["O", 0.2841, 0.3348, 0.0852], ["O", 0.8759, 0.7792, 0.3147]]}, "structure_after_r2scan": {"lattice_angstrom": [[12.075, -0.179, -0.099], [-0.179, 11.802, 0.033], [-0.099, 0.033, 11.933]], "sites_fractional": [["O", 0.5129, 0.7597, 0.1716], ["O", 0.7307, 0.2621, 0.3842], ["O", 0.7299, 0.7729, 0.1464], ["O", 0.307, 0.4733, 0.2842], ["Si", 0.0546, 0.9179, 0.5073], ["Si", 0.6729, 0.1555, 0.4508], ["Si", 0.8518, 0.7382, 0.1903], ["Si", 0.5199, 0.6236, 0.901], ["O", 0.6349, 0.5751, 0.1321], ["O", 0.9613, 0.8186, 0.5205], ["O", 0.2575, 0.8284, 0.835], ["Si", 0.4715, 0.9986, 0.7653], ["O", 0.1956, 0.1422, 0.553], ["O", 0.1048, 0.8643, 0.9812], ["O", 0.923, 0.2477, 0.4837], ["Ti", 0.9104, 0.4606, 0.7401], ["Si", 0.2739, 0.6003, 0.6442], ["O", 0.8656, 0.2115, 0.0734], ["O", 0.2915, 0.133, 0.0856], ["Si", 0.6174, 0.7078, 0.1064], ["O", 0.6327, 0.1746, 0.1807], ["Si", 0.952, 0.1442, 0.0008], ["O", 0.4692, 0.8624, 0.7696], ["Si", 0.4469, 0.4109, 0.5746], ["O", 0.3529, 0.0353, 0.7102], ["O", 0.3106, 0.8189, 0.0479], ["Si", 0.211, 0.7893, 0.9575], ["O", 0.4887, 0.5175, 0.9818], ["O", 0.5862, 0.5942, 0.7889], ["O", 0.9782, 0.4968, 0.6116], ["O", 0.1467, 0.2568, 0.2078], ["O", 0.9446, 0.3077, 0.771], ["O", 0.9028, 0.1153, 0.8759], ["Si", 0.8063, 0.4894, 0.2565], ["O", 0.1299, 0.4013, 0.4462], ["O", 0.646, 0.5797, 0.572], ["O", 0.1244, 0.1231, 0.7772], ["O", 0.5509, 0.2303, 0.785], ["O", 0.5038, 0.4129, 0.1883], ["Si", 0.3325, 0.2374, 0.0036], ["Ti", 0.2734, 0.1691, 0.2353], ["Ti", 0.2254, 0.2891, 0.5428], ["O", 0.4636, 0.2408, 0.9907], ["O", 0.5502, 0.4138, 0.6624], ["O", 0.4875, 0.0489, 0.8911], ["O", 0.928, 0.1106, 0.6567], ["O", 0.2747, 0.2455, 0.8804], ["O", 0.5925, 0.718, 0.9722], ["Ti", 0.1401, 0.27, 0.8185], ["O", 0.5832, 0.0887, 0.3724], ["Ti", 0.1367, 0.3552, 0.0668], ["Si", 0.129, 0.555, 0.8646], ["O", 0.1102, 0.9047, 0.1963], ["O", 0.2369, 0.0459, 0.3108], ["O", 0.8252, 0.6534, 0.4976], ["O", 0.9915, 0.0323, 0.4678], ["O", 0.1829, 0.6115, 0.5449], ["Ti", 0.421, 0.3756, 0.3079], ["Si", 0.7389, 0.5481, 0.4822], ["O", 0.9845, 0.0255, 0.0606], ["Ti", 0.1794, 0.3922, 0.2965], ["Si", 0.548, 0.1744, 0.9115], ["Si", 0.5688, 0.4637, 0.0796], ["O", 0.4326, 0.2069, 0.261], ["O", 0.8636, 0.6006, 0.1959], ["O", 0.715, 0.5348, 0.3483], ["Ti", 0.2061, 0.0499, 0.6767], ["O", 0.1049, 0.4556, 0.1697], ["O", 0.7657, 0.3872, 0.1806], ["O", 0.7518, 0.1962, 0.7286], ["Si", 0.9168, 0.7263, 0.4307], ["Si", 0.6244, 0.1701, 0.6911], ["O", 0.1239, 0.9312, 0.6237], ["O", 0.5801, 0.0379, 0.6942], ["Si", 0.6378, 0.5166, 0.6943], ["O", 0.3076, 0.8426, 0.2776], ["O", 0.7616, 0.4833, 0.7403], ["O", 0.6695, 0.1684, 0.9643], ["Si", 0.8799, 0.1809, 0.7604], ["Si", 0.3666, 0.7745, 0.7807], ["O", 0.3692, 0.2965, 0.5852], ["Si", 0.9039, 0.115, 0.5233], ["Si", 0.1971, 0.9136, 0.2987], ["Si", 0.0315, 0.9012, 0.086], ["O", 0.6431, 0.377, 0.0138], ["O", 0.2073, 0.5638, 0.7561], ["O", 0.9961, 0.553, 0.8299], ["O", 0.0613, 0.2317, 0.9814], ["Si", 0.8358, 0.3371, 0.4317], ["O", 0.4024, 0.6729, 0.863], ["O", 0.1381, 0.877, 0.4127], ["Ti", 0.7203, 0.2604, 0.0868], ["O", 0.7858, 0.4242, 0.523], ["O", 0.6127, 0.206, 0.5602], ["O", 0.1391, 0.4271, 0.9177], ["O", 0.7762, 0.0775, 0.4916], ["Si", 0.533, 0.1146, 0.2465], ["O", 0.9375, 0.803, 0.1076], ["O", 0.0121, 0.6372, 0.3987], ["O", 0.1659, 0.3298, 0.6786], ["O", 0.1666, 0.6561, 0.9502], ["Ti", 0.4046, 0.8608, 0.1645], ["O", 0.4739, 0.0012, 0.1914], ["O", 0.364, 0.5117, 0.6057], ["Ti", 0.0643, 0.5339, 0.4957], ["O", 0.4829, 0.4164, 0.4428], ["O", 0.3342, 0.7229, 0.6596], ["O", 0.8973, 0.4235, 0.3433], ["O", 0.2815, 0.2828, 0.3646], ["O", 0.2887, 0.3475, 0.0718], ["O", 0.8719, 0.7855, 0.3173]]}, "run_times": ["r²SCAN and HSE06 on the channel's crystal in our DFT code (4 atoms): 11 s on 16 vCPUs (Intel Xeon).", "melt, quench and vibrations of the glass with PET-MAD, 6 runs (111 atoms): 951 to 2,157 s each on 4 vCPUs (AMD EPYC, Intel Xeon).", "r²SCAN relaxation of the glass in our DFT code, 6 runs (111 atoms): 108 to 285 s each on 16 vCPUs (AMD EPYC).", "levels of the glass in our DFT code, once with HSE06 and twice with dielectric-dependent PBE0, 6 runs (111 atoms): 272 to 908 s each on 16 vCPUs (AMD EPYC, Intel Xeon).", "melt and quench of the insulator on the channel with PET-MAD, 10 runs (297 atoms): 1,196 to 1,668 s each on 16 vCPUs (AMD EPYC).", "r²SCAN relaxation of the stack in our DFT code, 10 runs (387 atoms): 305 to 554 s each on 16 vCPUs (AMD EPYC)."]}